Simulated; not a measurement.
{"formula": "KTl3Co2Cl8", "space_group": "P-3m1", "property": "Bader charges", "method": {"name": "r²SCAN+U+rVV10 (U = 2.3 eV on Co), with Bader's analysis of the density", "program": "our DFT code", "known_error": "In our tests on over 100 crystals, our DFT code's and VASP's mean charges of an element differed by 0.01 e in the median, and by about 0.3 e at most, in perchlorates, where our DFT code's match a calculation with all the electrons."}, "notes": ["A Bader charge is not an oxidation state: in a salt it's usually smaller, and in an alloy it also counts how the atoms share the space.", "Our own script averages the atoms' charges, and gives any maximum of the density on a bond between two like atoms of a non-metal or metalloid to those atoms.", "The values leave out spin–orbit coupling.", "The remaining notes are on the crystal's structure and ground state.", "In our tests on five chlorides and bromides, the gap in r²SCAN with a U was up to 1.5 eV too narrow.", "r²SCAN+U+rVV10 can choose the wrong magnetic order, or give one to a crystal that really has none."], "caution": "The crystal's structure or ground state is in some doubt; see the notes after the results.", "values": {"mean_charges_e": {"K": 0.84, "Tl": 0.79, "Co": 1.23, "Cl": -0.71}, "mean_basin_volumes_Å3": {"K": 19.0, "Tl": 35.8, "Co": 12.5, "Cl": 32.9}}, "structure": {"cell": {"a": 7.148, "c": 9.374}, "sites": [["K", "1a", 0, 0, 0], ["Tl", "1b", 0, 0, 0.5], ["Tl", "2d", "1/3", "2/3", 0.1426], ["Co", "2d", "1/3", "2/3", 0.6838], ["Cl", "2d", "1/3", "2/3", 0.444], ["Cl", "6i", 0.1664, 0.8336, 0.7794]], "relaxed_in": "r²SCAN+U+rVV10 (U = 2.3 eV on Co)", "starting_structure": "a calculated one from the Alexandria database"}, "ground_state": {"method": "r²SCAN+U+rVV10", "program": "our DFT code", "energy_above_hull_meV_per_atom": 78, "magnetic_order": "antiferromagnetic"}, "notes_on_the_results": {"notes": ["The remaining notes are on the crystal's structure and ground state.", "The crystal's relaxation moved far from the starting structure."]}, "run_times": {"this_property": ["Our DFT code, r²SCAN+U+rVV10 single point with Bader charges (28 atoms, 72 k-points, spin-polarised): 2.2 min on 16 vCPUs (Intel Xeon)."]}}